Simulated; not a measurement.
{"formula": "Rb2NiCl6", "space_group": "Fm-3m", "property": "effective masses", "method": {"name": "r²SCAN+U+rVV10 without spin–orbit coupling or phonons, as the bare bands' conductivity masses, averaged over each edge's carriers at 300 K", "program": "The DFT code and BoltzTraP2 26.3.1", "known_error": "We have no test on the edges of a gap that may lie between d levels, whose masses depend strongly on the functional and the U."}, "notes": ["The distance to the next band is the least at one k-point, among the states within 0.1 eV of the edge.", "Spin–orbit coupling splits a degenerate valence top, and in our tests on nine cubic crystals made the holes' density-of-states mass 1.8 times lighter.", "The remaining notes are on the crystal's structure and ground state.", "In a compound of low-spin Fe, Co or Ni without moments, the gap in r²SCAN+U+rVV10 can be too wide as well as too narrow."], "caution": "Some of these results are doubtful; see the notes after them.", "structure": {"cell": {"a": 9.663}, "sites": [["Rb", "8c", 0.25, 0.25, 0.25], ["Ni", "4a", 0, 0, 0], ["Cl", "24e", 0.2311, 0, 0]], "relaxed_in": "r²SCAN+U+rVV10 (U = 2.4 eV on Ni)", "starting_structure": "a calculated one from the Alexandria database"}, "values": {"electron_mass_mₑ": 0.9, "electron_density_of_states_mass_mₑ": 1.8, "effective_density_of_conduction_states_at_300_K_per_cm3": 5.8e+19, "conduction_bottom_at": "X", "distance_to_the_next_conduction_band_eV": 0.63, "hole_mass_mₑ": 2.0, "hole_density_of_states_mass_mₑ": 7.3, "effective_density_of_valence_states_at_300_K_per_cm3": 5e+20, "valence_top_at": "Γ", "distance_to_the_next_valence_band_eV": 0.0}, "ground_state": {"method": "r²SCAN+U+rVV10", "program": "dft", "energy_above_hull_meV_per_atom": 75, "magnetic_order": "none"}, "notes_on_the_results": {"notes": ["Three bands meet at the valence top, to within 5 meV.", "The gap of these bands, 0.67 eV, is well under HSE06's with spin–orbit coupling, 1.63, but HSE06 can overstate the gaps of such compounds, so either may be the nearer."]}, "run_times": {"this_property": ["r²SCAN+U+rVV10 single point with band energies (9 atoms, 6×6×6 k-mesh, bands at 16 k-points): 10 s on 4 vCPUs (Intel Xeon).", "r²SCAN+U+rVV10 single point with band energies, 4 runs (9 atoms, 6×6×6 k-mesh): from 4 s (bands at 88 k-points) to 20 s (bands at 320 k-points) on 16 vCPUs, summing to 45 s.", "BoltzTraP2, band interpolation and Boltzmann transport (9 atoms, 7 bands, 217 irreducible k-points): 10 s on 4 vCPUs (Intel Xeon).", "Together these used 13 vCPU-minutes."]}}